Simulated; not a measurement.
{"formula": "Sr2Mg12Sn7", "space_group": "P-3", "property": "Mössbauer parameters", "of": {"nucleus": "119Sn"}, "method": {"name": "r²SCAN", "program": "dft", "known_error": "In our tests its isomer shifts missed 27 measured ones by 0.12 mm/s on average, and its splittings were typically a quarter off, and too large for tin(II)."}, "notes": ["The parameters are for atoms at rest. Velocities are for the γ ray of 23.87 keV. The splitting has the sign of eQVzz, for the excited level's tabulated quadrupole moment Q of −132 mb (Stone, IAEA, INDC(NDS)-0833, 2021). A site's number counts its element's sites in the structure's order.", "The isomer shift is against CaSnO₃ or SnO₂, from the density at the nucleus by a straight line that is fitted to the measured shifts of 27 sites. How well it ranks similar crystals hasn't been tested.", "Spin–orbit coupling is left out, which can move the gradients at and beside Sn. In our tests it moved some heavy elements' by next to nothing, and Bi's in Bi₂Se₃ by over half."], "caution": "The crystal's structure or ground state is in some doubt; see the notes after the results.", "structure": {"cell": {"a": 11.663, "c": 4.597}, "sites": [["Sr", "2d", "1/3", "2/3", 0.2439], ["Mg", "6g", 0.0482, 0.4285, 0.7502], ["Mg", "6g", 0.1111, 0.2593, 0.2424], ["Sn", "1a", 0, 0, 0], ["Sn", "6g", 0.1227, 0.7061, 0.7434]], "relaxed_in": "r²SCAN", "starting_structure": "a calculated one from the Alexandria database"}, "values": {"sites": {"Sn1": {"isomer_shift_mm_per_s": 1.95, "quadrupole_splitting_mm_per_s": -0.72, "Vzz_1e21_V_per_m2": 8.73, "asymmetry": 0, "Vzz_axis": "along c"}, "Sn2": {"isomer_shift_mm_per_s": 1.8, "quadrupole_splitting_mm_per_s": 0.26, "Vzz_1e21_V_per_m2": -2.95, "asymmetry": 0.69, "Vzz_axis": "at 53° to its shortest bond (to Mg)"}}, "mean_isomer_shift_mm_per_s": 1.82}, "ground_state": {"method": "r²SCAN", "program": "dft", "energy_above_hull_meV_per_atom": 15, "magnetic_order": "none"}, "notes_on_the_results": {"notes": ["By Löwdin's projections, Sn1's valence shell holds 1.73 s and 4.40 p electrons, of which the p orbital along the axis of Vzz holds 1.43 electrons, and the two across it 1.49 each on average; Sn2's valence shell holds 1.62 s and 4.33 p electrons, of which the p orbital along the axis of Vzz holds 1.46 electrons, and the two across it 1.44 each on average. These counts move charge from anions to cations, so they compare only between sites with like neighbours, and to about 0.03 electron. In our tests an imbalance of under 0.2 electron followed the gradient poorly. In a few test crystals an s electron was worth about +3.6 mm/s of shift, and a p electron −0.4.", "The remaining notes are on the crystal's structure and ground state.", "Another structure of this formula, one built by analogy with a form of Sr₂Mg₁₂Pt₇, in space group P-6, lies 11 meV per atom below the crystal.", "The ground state's bands, in r²SCAN, touch or overlap only slightly, and that functional can close a real gap."]}, "run_times": {"this_property": ["r²SCAN single point with electric field gradients, 2 runs (21 atoms): 20 s (192 k-points) and 29 s (375 k-points) on 16 vCPUs (AMD EPYC).", "r²SCAN single point (21 atoms, 192 k-points): 28 s on 16 vCPUs (AMD EPYC).", "Together these used 21 vCPU-minutes."]}}